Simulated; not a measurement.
{"series": "A molecule breaks one of a surface atom's bonds (the etchant: HF; the proton's relay: HF; the surface: amorphous Si₃N₄ with 4.3 NH₂ and 4.3 NH per nm²; the site: 1; the atom's end groups at first: F; the kind of bond: one to the solid; the earlier steps' gas: HF)", "what_changes": "the number of earlier steps on that atom", "about": "These values are gathered from the members' own records, and the series may have further members that aren't given here. A pair of members is compared in the methods that have both. The methods disagree on it if two put it in opposite orders, each by more than any stated margin, and it's otherwise too close to tell if one is within that margin. Signs are counted likewise. A percentage is null where the mean size is within the margin. Agreement between methods doesn't show that they're right.", "quantities": [{"quantity": "the barrier from the lowest earlier minimum on the surface to the saddle, in eV", "methods_and_checks": ["Plane-wave PAW DFT on slabs in VASP 6.6.1, with no zero-point terms. A learned potential proposed the structures, r²SCAN+rVV10 converged them, and any other method is a single point on those. Where 17 saddles from the same search were set against experiments, mostly for small molecules on silicon and metals, r²SCAN+rVV10's energy from the gas was off by 0.38 eV on average (70% of their mean size), and too low in 16. Against seven measured activation energies of eliminations from silanes, halodisilanes and germanes in the gas, r²SCAN+rVV10 with zero-point terms was off by 0.18 eV on average (8%), and missed our mark on the changes between like reactions (0.28 eV off, or about 100% of their mean size). On those molecules ωB97M-V (7%) and CCSD(T) (5%) met our marks. The highest step of one atom's removal didn't predict the measured activation energies of eight whole etches of Si and SiO₂, and missed our mark. Three of those, all by halogens or their atoms, had a stage for which no path to a stable product was found, and the other five were off by 0.8 eV on average (about 80%). These checks, and any counts of repeated searches, are from calculations in our DFT code, another code. The quickest 26 of 28 steps that were searched afresh in both codes had the same sort of outcome, though in one a search found only a part of the path. Their r²SCAN+rVV10 barriers and other energies differed by a mean 0.018 eV (under 2%), and by at most 0.05 eV but for two reaction energies (0.13 and 0.28 eV), whose searches probably found different products. The other 2 weren't compared. RPBE has no dispersion term, so can put a state that dispersion binds, as it does a large adsorbed molecule, far too high. The methods' agreement is therefore also counted without it."], "members": [{"member": "0, (*N)₃SiF, bond to *N (a back bond)", "note": "Its own record lists a doubt. In its adsorbed complex a proton is shared or has passed to a base.", "r²SCAN+rVV10": 0.82, "HSE06-D3(BJ)": 0.95, "rev-vdW-DF2": 0.81, "RPBE": 0.92}, {"member": "1, (*N)₂SiF₂, bond to *N (a back bond)", "note": "Its own record lists a doubt. In its adsorbed complex a proton is shared or has passed to a base.", "r²SCAN+rVV10": 1.21, "HSE06-D3(BJ)": 1.27, "rev-vdW-DF2": 1.17, "RPBE": 1.18}], "agreement": {"margin": 0.03, "all methods but RPBE": {"on_each_member's_sign": {"agree": 2, "disagree": 0}, "on_each_pair's_order": {"agree": 1, "disagree": 0}}, "all methods": {"on_each_member's_sign": {"agree": 2, "disagree": 0}, "on_each_pair's_order": {"agree": 1, "disagree": 0}}, "HSE06-D3(BJ) against r²SCAN+rVV10": {"on_each_member's_sign": {"agree": 2, "disagree": 0}, "on_each_pair's_order": {"agree": 1, "disagree": 0}, "mean_difference": 0.095, "mean_absolute_difference_as_percent_of_the_mean_size": 9.4, "mean_absolute_difference_in_changes_between_members_as_percent_of_their_mean_size": 17.9}, "rev-vdW-DF2 against r²SCAN+rVV10": {"on_each_member's_sign": {"agree": 2, "disagree": 0}, "on_each_pair's_order": {"agree": 1, "disagree": 0}, "mean_difference": -0.025, "mean_absolute_difference_as_percent_of_the_mean_size": 2.5, "mean_absolute_difference_in_changes_between_members_as_percent_of_their_mean_size": 7.7}, "RPBE against r²SCAN+rVV10": {"on_each_member's_sign": {"agree": 2, "disagree": 0}, "on_each_pair's_order": {"agree": 1, "disagree": 0}, "mean_difference": 0.035, "mean_absolute_difference_as_percent_of_the_mean_size": 6.4, "mean_absolute_difference_in_changes_between_members_as_percent_of_their_mean_size": 33.3}}}, {"quantity": "the largest rise on the whole way from the reactants to the products, any desorption included, in eV", "methods_and_checks": ["Plane-wave PAW DFT on slabs in VASP 6.6.1, with no zero-point terms. A learned potential proposed the structures, r²SCAN+rVV10 converged them, and any other method is a single point on those. Where 17 saddles from the same search were set against experiments, mostly for small molecules on silicon and metals, r²SCAN+rVV10's energy from the gas was off by 0.38 eV on average (70% of their mean size), and too low in 16. Against seven measured activation energies of eliminations from silanes, halodisilanes and germanes in the gas, r²SCAN+rVV10 with zero-point terms was off by 0.18 eV on average (8%), and missed our mark on the changes between like reactions (0.28 eV off, or about 100% of their mean size). On those molecules ωB97M-V (7%) and CCSD(T) (5%) met our marks. The highest step of one atom's removal didn't predict the measured activation energies of eight whole etches of Si and SiO₂, and missed our mark. Three of those, all by halogens or their atoms, had a stage for which no path to a stable product was found, and the other five were off by 0.8 eV on average (about 80%). These checks, and any counts of repeated searches, are from calculations in our DFT code, another code. The quickest 26 of 28 steps that were searched afresh in both codes had the same sort of outcome, though in one a search found only a part of the path. Their r²SCAN+rVV10 barriers and other energies differed by a mean 0.018 eV (under 2%), and by at most 0.05 eV but for two reaction energies (0.13 and 0.28 eV), whose searches probably found different products. The other 2 weren't compared. RPBE has no dispersion term, so can put a state that dispersion binds, as it does a large adsorbed molecule, far too high. The methods' agreement is therefore also counted without it."], "members": [{"member": "0, (*N)₃SiF, bond to *N (a back bond)", "note": "Its own record lists a doubt. In its adsorbed complex a proton is shared or has passed to a base.", "r²SCAN+rVV10": 0.82, "HSE06-D3(BJ)": 0.95, "rev-vdW-DF2": 0.81, "RPBE": 0.92}, {"member": "1, (*N)₂SiF₂, bond to *N (a back bond)", "note": "Its own record lists a doubt. In its adsorbed complex a proton is shared or has passed to a base.", "r²SCAN+rVV10": 1.21, "HSE06-D3(BJ)": 1.27, "rev-vdW-DF2": 1.17, "RPBE": 1.18}], "agreement": {"margin": 0.03, "all methods but RPBE": {"on_each_member's_sign": {"agree": 2, "disagree": 0}, "on_each_pair's_order": {"agree": 1, "disagree": 0}}, "all methods": {"on_each_member's_sign": {"agree": 2, "disagree": 0}, "on_each_pair's_order": {"agree": 1, "disagree": 0}}, "HSE06-D3(BJ) against r²SCAN+rVV10": {"on_each_member's_sign": {"agree": 2, "disagree": 0}, "on_each_pair's_order": {"agree": 1, "disagree": 0}, "mean_difference": 0.095, "mean_absolute_difference_as_percent_of_the_mean_size": 9.4, "mean_absolute_difference_in_changes_between_members_as_percent_of_their_mean_size": 17.9}, "rev-vdW-DF2 against r²SCAN+rVV10": {"on_each_member's_sign": {"agree": 2, "disagree": 0}, "on_each_pair's_order": {"agree": 1, "disagree": 0}, "mean_difference": -0.025, "mean_absolute_difference_as_percent_of_the_mean_size": 2.5, "mean_absolute_difference_in_changes_between_members_as_percent_of_their_mean_size": 7.7}, "RPBE against r²SCAN+rVV10": {"on_each_member's_sign": {"agree": 2, "disagree": 0}, "on_each_pair's_order": {"agree": 1, "disagree": 0}, "mean_difference": 0.035, "mean_absolute_difference_as_percent_of_the_mean_size": 6.4, "mean_absolute_difference_in_changes_between_members_as_percent_of_their_mean_size": 33.3}}}, {"quantity": "the saddle's energy from the gas, in eV", "methods_and_checks": ["Plane-wave PAW DFT on slabs in VASP 6.6.1, with no zero-point terms. A learned potential proposed the structures, r²SCAN+rVV10 converged them, and any other method is a single point on those. Where 17 saddles from the same search were set against experiments, mostly for small molecules on silicon and metals, r²SCAN+rVV10's energy from the gas was off by 0.38 eV on average (70% of their mean size), and too low in 16. Against seven measured activation energies of eliminations from silanes, halodisilanes and germanes in the gas, r²SCAN+rVV10 with zero-point terms was off by 0.18 eV on average (8%), and missed our mark on the changes between like reactions (0.28 eV off, or about 100% of their mean size). On those molecules ωB97M-V (7%) and CCSD(T) (5%) met our marks. The highest step of one atom's removal didn't predict the measured activation energies of eight whole etches of Si and SiO₂, and missed our mark. Three of those, all by halogens or their atoms, had a stage for which no path to a stable product was found, and the other five were off by 0.8 eV on average (about 80%). These checks, and any counts of repeated searches, are from calculations in our DFT code, another code. The quickest 26 of 28 steps that were searched afresh in both codes had the same sort of outcome, though in one a search found only a part of the path. Their r²SCAN+rVV10 barriers and other energies differed by a mean 0.018 eV (under 2%), and by at most 0.05 eV but for two reaction energies (0.13 and 0.28 eV), whose searches probably found different products. The other 2 weren't compared. RPBE has no dispersion term, so can put a state that dispersion binds, as it does a large adsorbed molecule, far too high. The methods' agreement is therefore also counted without it."], "members": [{"member": "0, (*N)₃SiF, bond to *N (a back bond)", "note": "Its own record lists a doubt. In its adsorbed complex a proton is shared or has passed to a base.", "r²SCAN+rVV10": -0.86, "HSE06-D3(BJ)": -0.55, "rev-vdW-DF2": -0.75, "RPBE": 0.05}, {"member": "1, (*N)₂SiF₂, bond to *N (a back bond)", "note": "Its own record lists a doubt. In its adsorbed complex a proton is shared or has passed to a base.", "r²SCAN+rVV10": -0.45, "HSE06-D3(BJ)": -0.2, "rev-vdW-DF2": -0.38, "RPBE": 0.32}], "agreement": {"margin": 0.03, "all methods but RPBE": {"on_each_member's_sign": {"agree": 2, "disagree": 0}, "on_each_pair's_order": {"agree": 1, "disagree": 0}}, "all methods": {"on_each_member's_sign": {"agree": 0, "disagree": 2}, "on_each_pair's_order": {"agree": 1, "disagree": 0}}, "HSE06-D3(BJ) against r²SCAN+rVV10": {"on_each_member's_sign": {"agree": 2, "disagree": 0}, "on_each_pair's_order": {"agree": 1, "disagree": 0}, "mean_difference": 0.28, "mean_absolute_difference_as_percent_of_the_mean_size": 42.7, "mean_absolute_difference_in_changes_between_members_as_percent_of_their_mean_size": 14.6}, "rev-vdW-DF2 against r²SCAN+rVV10": {"on_each_member's_sign": {"agree": 2, "disagree": 0}, "on_each_pair's_order": {"agree": 1, "disagree": 0}, "mean_difference": 0.09, "mean_absolute_difference_as_percent_of_the_mean_size": 13.7, "mean_absolute_difference_in_changes_between_members_as_percent_of_their_mean_size": 9.8}, "RPBE against r²SCAN+rVV10": {"on_each_member's_sign": {"agree": 0, "disagree": 2}, "on_each_pair's_order": {"agree": 1, "disagree": 0}, "mean_difference": 0.84, "mean_absolute_difference_as_percent_of_the_mean_size": 128.2, "mean_absolute_difference_in_changes_between_members_as_percent_of_their_mean_size": 34.1}}}, {"quantity": "the adsorption energy, in eV", "methods_and_checks": ["Plane-wave PAW DFT on slabs in VASP 6.6.1, with no zero-point terms. A learned potential proposed the structures, r²SCAN+rVV10 converged them, and any other method is a single point on those. Where 17 saddles from the same search were set against experiments, mostly for small molecules on silicon and metals, r²SCAN+rVV10's energy from the gas was off by 0.38 eV on average (70% of their mean size), and too low in 16. Against seven measured activation energies of eliminations from silanes, halodisilanes and germanes in the gas, r²SCAN+rVV10 with zero-point terms was off by 0.18 eV on average (8%), and missed our mark on the changes between like reactions (0.28 eV off, or about 100% of their mean size). On those molecules ωB97M-V (7%) and CCSD(T) (5%) met our marks. The highest step of one atom's removal didn't predict the measured activation energies of eight whole etches of Si and SiO₂, and missed our mark. Three of those, all by halogens or their atoms, had a stage for which no path to a stable product was found, and the other five were off by 0.8 eV on average (about 80%). These checks, and any counts of repeated searches, are from calculations in our DFT code, another code. The quickest 26 of 28 steps that were searched afresh in both codes had the same sort of outcome, though in one a search found only a part of the path. Their r²SCAN+rVV10 barriers and other energies differed by a mean 0.018 eV (under 2%), and by at most 0.05 eV but for two reaction energies (0.13 and 0.28 eV), whose searches probably found different products. The other 2 weren't compared. RPBE has no dispersion term, so can put a state that dispersion binds, as it does a large adsorbed molecule, far too high. The methods' agreement is therefore also counted without it."], "members": [{"member": "0, (*N)₃SiF, bond to *N (a back bond)", "note": "Its own record lists a doubt. In its adsorbed complex a proton is shared or has passed to a base.", "r²SCAN+rVV10": -1.68, "HSE06-D3(BJ)": -1.5, "rev-vdW-DF2": -1.56, "RPBE": -0.87}, {"member": "1, (*N)₂SiF₂, bond to *N (a back bond)", "note": "Its own record lists a doubt. In its adsorbed complex a proton is shared or has passed to a base.", "r²SCAN+rVV10": -1.67, "HSE06-D3(BJ)": -1.47, "rev-vdW-DF2": -1.55, "RPBE": -0.86}], "agreement": {"margin": 0.03, "all methods but RPBE": {"on_each_member's_sign": {"agree": 2, "disagree": 0}, "on_each_pair's_order": {"agree": 0, "disagree": 0, "too_close_to_tell": 1}}, "all methods": {"on_each_member's_sign": {"agree": 2, "disagree": 0}, "on_each_pair's_order": {"agree": 0, "disagree": 0, "too_close_to_tell": 1}}, "HSE06-D3(BJ) against r²SCAN+rVV10": {"on_each_member's_sign": {"agree": 2, "disagree": 0}, "on_each_pair's_order": {"agree": 0, "disagree": 0, "too_close_to_tell": 1}, "mean_difference": 0.19, "mean_absolute_difference_as_percent_of_the_mean_size": 11.3, "mean_absolute_difference_in_changes_between_members_as_percent_of_their_mean_size": null}, "rev-vdW-DF2 against r²SCAN+rVV10": {"on_each_member's_sign": {"agree": 2, "disagree": 0}, "on_each_pair's_order": {"agree": 0, "disagree": 0, "too_close_to_tell": 1}, "mean_difference": 0.12, "mean_absolute_difference_as_percent_of_the_mean_size": 7.2, "mean_absolute_difference_in_changes_between_members_as_percent_of_their_mean_size": null}, "RPBE against r²SCAN+rVV10": {"on_each_member's_sign": {"agree": 2, "disagree": 0}, "on_each_pair's_order": {"agree": 0, "disagree": 0, "too_close_to_tell": 1}, "mean_difference": 0.81, "mean_absolute_difference_as_percent_of_the_mean_size": 48.4, "mean_absolute_difference_in_changes_between_members_as_percent_of_their_mean_size": null}}}, {"quantity": "the reaction energy, in eV", "methods_and_checks": ["Plane-wave PAW DFT on slabs in VASP 6.6.1, with no zero-point terms. A learned potential proposed the structures, r²SCAN+rVV10 converged them, and any other method is a single point on those. Where 17 saddles from the same search were set against experiments, mostly for small molecules on silicon and metals, r²SCAN+rVV10's energy from the gas was off by 0.38 eV on average (70% of their mean size), and too low in 16. Against seven measured activation energies of eliminations from silanes, halodisilanes and germanes in the gas, r²SCAN+rVV10 with zero-point terms was off by 0.18 eV on average (8%), and missed our mark on the changes between like reactions (0.28 eV off, or about 100% of their mean size). On those molecules ωB97M-V (7%) and CCSD(T) (5%) met our marks. The highest step of one atom's removal didn't predict the measured activation energies of eight whole etches of Si and SiO₂, and missed our mark. Three of those, all by halogens or their atoms, had a stage for which no path to a stable product was found, and the other five were off by 0.8 eV on average (about 80%). These checks, and any counts of repeated searches, are from calculations in our DFT code, another code. The quickest 26 of 28 steps that were searched afresh in both codes had the same sort of outcome, though in one a search found only a part of the path. Their r²SCAN+rVV10 barriers and other energies differed by a mean 0.018 eV (under 2%), and by at most 0.05 eV but for two reaction energies (0.13 and 0.28 eV), whose searches probably found different products. The other 2 weren't compared. RPBE has no dispersion term, so can put a state that dispersion binds, as it does a large adsorbed molecule, far too high. The methods' agreement is therefore also counted without it."], "members": [{"member": "0, (*N)₃SiF, bond to *N (a back bond)", "note": "Its own record lists a doubt. In its adsorbed complex a proton is shared or has passed to a base.", "r²SCAN+rVV10": -2.08, "HSE06-D3(BJ)": -1.93, "rev-vdW-DF2": -1.83, "RPBE": -1.57}, {"member": "1, (*N)₂SiF₂, bond to *N (a back bond)", "note": "Its own record lists a doubt. In its adsorbed complex a proton is shared or has passed to a base. It's to the lowest product found, which is at another bond or site than the path. The path's own is -1.07 eV in r²SCAN+rVV10.", "r²SCAN+rVV10": -1.49, "HSE06-D3(BJ)": -1.39, "rev-vdW-DF2": -1.33, "RPBE": -1.25}], "agreement": {"margin": 0.03, "all methods but RPBE": {"on_each_member's_sign": {"agree": 2, "disagree": 0}, "on_each_pair's_order": {"agree": 1, "disagree": 0}}, "all methods": {"on_each_member's_sign": {"agree": 2, "disagree": 0}, "on_each_pair's_order": {"agree": 1, "disagree": 0}}, "HSE06-D3(BJ) against r²SCAN+rVV10": {"on_each_member's_sign": {"agree": 2, "disagree": 0}, "on_each_pair's_order": {"agree": 1, "disagree": 0}, "mean_difference": 0.125, "mean_absolute_difference_as_percent_of_the_mean_size": 7.0, "mean_absolute_difference_in_changes_between_members_as_percent_of_their_mean_size": 8.5}, "rev-vdW-DF2 against r²SCAN+rVV10": {"on_each_member's_sign": {"agree": 2, "disagree": 0}, "on_each_pair's_order": {"agree": 1, "disagree": 0}, "mean_difference": 0.205, "mean_absolute_difference_as_percent_of_the_mean_size": 11.5, "mean_absolute_difference_in_changes_between_members_as_percent_of_their_mean_size": 15.3}, "RPBE against r²SCAN+rVV10": {"on_each_member's_sign": {"agree": 2, "disagree": 0}, "on_each_pair's_order": {"agree": 1, "disagree": 0}, "mean_difference": 0.375, "mean_absolute_difference_as_percent_of_the_mean_size": 21.0, "mean_absolute_difference_in_changes_between_members_as_percent_of_their_mean_size": 45.8}}}]}